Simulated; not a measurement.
{"formula": "Ni2AuTe3", "space_group": "P-3m1", "property": "optical response and colour of a metal", "method": {"name": "r²SCAN", "program": "dft", "known_error": "In our tests on 21 metals, its reflectance near 633 nm missed the measured one by 4 percentage points in the median, but by 19 to 28 in copper, TiN and AuAl₂, and in an earlier test by 38 in VN."}, "notes": ["The spectrum is that of independent particles, without local fields or spin–orbit coupling. The free electrons' damping isn't calculated, but taken as 0.1 eV. The transitions between bands are smeared by 0.1 eV, and their lifetimes, which would smooth peaks and dips, are left out.", "A reflectance is a flat surface's at normal incidence, and the colour is that of its mirror reflection in daylight. They and ε are means over polarisations. The film is free-standing and has that mean ε, and the sunlight is AM1.5G. The sphere is far smaller than the wavelength, and a value for a range is a mean over photon energy.", "The lowest plasmon is taken as the first energy at which ε₁ rises through zero with an ε₂ under 2, or under 5 if that zero is sharp. The strongest peak of energy loss can lie far higher. Over 8 eV ε₁ often grazes zero, so the plasmon can be many eV wide, and another zero could have counted. Its energy hasn't been tested against measurement."], "values": {"unscreened_plasma_energy_of_free_electrons_eV": 3.15, "least_unscreened_plasma_energy_over_polarisations_eV": 2.73, "polarisation_of_plasmon_and_onset": "across c", "lowest_plasmon_eV": 17.12, "interband_onset_eV": null, "reflectance_percent": {"450 nm": 57, "550 nm": 60, "633 nm": 63, "650 nm": 63}, "permittivity_at_633_nm": {"ε1": -7.1, "ε2": 25}, "interband_ε2": {"0.5 eV": 37, "0.75 eV": 42, "1 eV": 39, "1.25 eV": 39, "1.5 eV": 43, "2 eV": 24, "3 eV": 11, "5 eV": 6.9}, "plasmonic_quality_−ε1/ε2_at_633_nm": 0.28, "colour_CIELAB": {"L*": 82, "a*": 0, "b*": 3, "C*": 3}, "sunlight_absorbed_by_an_opaque_piece_percent": 39, "daylight_through_a_10_nm_film_percent": 21, "width_of_hyperbolic_range_eV": 0.0, "absorption_of_a_small_sphere_in_water_um2_per_um3": {"400 to 700 nm": 17, "700 to 1350 nm": 3.6}, "mean_interband_ε2_from_800_to_2500_nm": 40}, "structure": {"cell": {"a": 7.603, "c": 5.146}, "sites": [["Ni", "1a", 0, 0, 0], ["Ni", "3e", 0.5, 0, 0], ["Au", "2d", "1/3", "2/3", 0.3114], ["Te", "6i", 0.1747, 0.8253, 0.7592]], "relaxed_in": "r²SCAN", "starting_structure": "a calculated one from the Alexandria database"}, "ground_state": {"method": "r²SCAN", "program": "dft", "energy_above_hull_meV_per_atom": 79, "magnetic_order": "none"}, "notes_on_the_results": {"notes": ["The free electrons' plasma energy is 3.15 eV (3.3 across c and 2.7 along c). The plasmon is given for light polarised across c, where the crystal conducts best. That polarisation's ε₁ first rises through zero at 0.52 eV, but with an ε₂ of 43 that is too damped to count as a plasmon. The lowest zero that is sharp, or has little loss, is the plasmon at 17.12 eV.", "For light polarised across c, the ε₂ of the transitions between bands is already over 1 at 0.3 eV, the lowest energy that is looked at, so no onset is given. A clear window, in which it stays under 1 just above the plasmon, is looked for only where the plasmon lies under 5 eV.", "At 633 nm, depending on the polarisation, it reflects 65% across c and 59% along c, a contrast of 6 points.", "The absorption of a small sphere of it in water has no strong, clear peak between 0.5 and 5 eV, but rises to 73 μm² per μm³ by 5 eV. The sphere's plasmon needs ε₁ near −3.5 and a small ε₂.", "From 5.48 eV to 5.92 eV, ε₁ is negative for one polarisation and positive for another, and that is the widest of several such stretches. But to count as hyperbolic it has to be larger in size than ε₂ in both, and no such range is 0.05 eV wide. Within that stretch it comes nearest at 5.72 eV, where ε is 0.55 + 6.1i across c and −2.3 + 5.6i along c."]}, "run_times": {"this_property": ["r²SCAN single point with independent-particle optics (12 atoms, 243 k-points, 198 bands, k·p interpolation between the k-points): 2.9 min on 4 vCPUs (Intel Xeon)."]}}